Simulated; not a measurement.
{"formula": "Na2SbF5", "space_group": "P2_12_12_1", "property": "elastic stiffness", "method": {"name": "r²SCAN, from the stresses under strains of about 1% with the atoms relaxed, at 0 K", "program": "dft", "known_error": "In our tests of r²SCAN on semiconductors and insulators without moments, the bulk modulus was typically 6% from the measured one (167 crystals), and the shear modulus 4%, mostly too high (57)."}, "notes": ["The constants are the independent ones, in Voigt's notation, with x along a and y in the plane of a and b.", "The first three moduli are a polycrystal's, as Hill's means of Reuss's and Voigt's bounds, and they give the sound speeds and the Debye temperature. The hydrostatic bulk modulus is a single crystal's, in the limit of zero pressure. The minimum conductivity is Cahill's estimate of what vibrations alone would carry in the same solid fully disordered, at high temperature, and isn't the crystal's.", "An elastically stable crystal can still have unstable vibrations.", "The values leave out spin–orbit coupling.", "The remaining notes are on the crystal's structure and ground state.", "The gap of a halide in r²SCAN is typically 25 to 35% too narrow, by our tests."], "caution": "The crystal's structure or ground state is in some doubt; see the notes after the results.", "values": {"bulk_modulus_GPa": 21.3, "shear_modulus_GPa": 12.6, "young_modulus_GPa": 31.6, "poisson_ratio": 0.25, "elastically_stable": true, "elastic_constants_GPa": {"C11": 43.3, "C12": 18.2, "C13": 9.0, "C22": 39.4, "C23": 12.5, "C33": 32.7, "C44": 10.2, "C55": 13.5, "C66": 15.2}, "density_g_per_cm3": 3.59, "hydrostatic_bulk_modulus_GPa": 20.9, "bulk_modulus_bounds_GPa": [20.9, 21.6], "shear_modulus_bounds_GPa": [12.4, 12.8], "universal_anisotropy_index": 0.21, "bulk_over_shear_modulus": 1.69, "young_moduli_along_x_y_z_GPa": [34.5, 29.3, 28.4], "linear_compressibilities_along_x_y_z_per_TPa": [13.4, 12.1, 22.3], "longitudinal_sound_speed_km_per_s": 3.26, "transverse_sound_speed_km_per_s": 1.87, "mean_sound_speed_km_per_s": 2.08, "debye_temperature_K": 250, "minimum_lattice_thermal_conductivity_W_per_m_K": 0.64}, "measured": ["Measured: density 3.541 g/cm³ (orthorhombic, X-ray)."], "structure": {"cell": {"a": 5.414, "b": 8.092, "c": 11.098}, "sites": [["Na", "4a", 0.0027, 0.1103, 0.2385], ["Na", "4a", 0.0799, 0.6447, 0.9352], ["Sb", "4a", 0.0128, 0.0766, 0.8797], ["F", "4a", 0.1135, -0.0015, 0.7091], ["F", "4a", 0.1384, 0.5554, 0.4475], ["F", "4a", 0.1811, 0.36, 0.2058], ["F", "4a", 0.1735, 0.3627, 0.627], ["F", "4a", 0.2185, 0.1022, 0.4259]], "relaxed_in": "r²SCAN", "starting_structure": "a calculated one from the Materials Project"}, "ground_state": {"method": "r²SCAN", "program": "dft", "energy_above_hull_meV_per_atom": 0, "magnetic_order": "none"}, "notes_on_the_results": {"notes": ["The remaining notes are on the crystal's structure and ground state.", "Learned potentials relaxed some other structures of this formula and put them higher, and DFT didn't calculate them, so one may still be lower."]}, "run_times": {"this_property": ["r²SCAN relaxation in a fixed cell for the elastic constants, 7 runs (32 atoms, 54 k-points): from 23 s (3 steps) to 61 s (7 steps) on 16 vCPUs (AMD EPYC), summing to 5.7 min."]}}